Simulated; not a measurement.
{"formula": "CdZnSe2", "space_group": "Cm", "property": "point defect", "of": {"defect": "F on Se's site", "site": ["Se", "2a", 0.4381, 0, 0.7878]}, "method": {"name": "HSE06 supercell at one k-point, with the atoms held where r²SCAN+rVV10 left them after a search in PBEsol, and corrected for its size", "program": "VASP 6.6.1, with our DFT code for the band gap and the permittivities, and pydefect 0.10.1 for the correction", "known_error": "Twenty donors' levels were 0.13 eV from measured ones on average, but the eight deeper than 0.1 eV were 0.3 off and the worst 1.2."}, "notes": ["Charges from +1 to −1 were calculated, in a supercell of 48 atoms whose images lie 11.0 Å apart. There, at one mean-value k-point, away from Γ, VASP relaxed twelve defect structures with PBEsol, and then, with r²SCAN+rVV10, the best at each charge that the defect held. A relaxation stops, often at its first step in the second functional, once it is predicted to gain under 4 meV more in the first or 8 meV in the second, and that gain is counted. One that runs out of steps may have up to 50 meV left. The size correction (after Kumagai and Oba) uses a static permittivity of 9.7 to 9.8 by axis. Of three sites it is on the one that is lowest at a charge of +1, by 0.10 and 0.38 eV in PBEsol. Its other charges were started only there, and on another site its levels may differ. Of the four sites that Se has, only three were calculated.", "Only the nearest neighbours are listed, so longer bonds may be left out.", "The remaining notes are on the crystal's structure and ground state.", "The gap in r²SCAN+rVV10 is typically 20 to 30% too narrow, by our tests."], "structure": {"cell": {"a": 13.726, "b": 4.123, "c": 7.23, "beta": 99.62}, "sites": [["Cd", "2a", 0, 0, 0], ["Cd", "2a", 0.2438, 0, 0.7335], ["Zn", "2a", 0.4926, 0, 0.484], ["Zn", "2a", 0.7485, 0, 0.2447], ["Se", "2a", 0.1949, 0, 0.0709], ["Se", "2a", 0.4381, 0, 0.7878], ["Se", "2a", 0.6731, 0, 0.5285], ["Se", "2a", 0.9295, 0, 0.3179]], "relaxed_in": "r²SCAN+rVV10", "starting_structure": "a calculated one from the Alexandria database"}, "values": {"host_band_gap_eV": 1.85, "stable_charges": [1, -1], "transition_levels": [{"charges": "+1/-1", "above_valence_band_eV": 1.72, "below_conduction_band_eV": 0.12}]}, "ground_state": {"method": "r²SCAN+rVV10", "program": "our DFT code", "energy_above_hull_meV_per_atom": 10, "magnetic_order": "none"}, "notes_on_the_results": {"notes": ["VASP then ran HSE06 on three of the defect's structures and on the perfect cell, with the atoms held. Those are the states that were stable in r²SCAN or might become so, and the hybrid hasn't tested any other charge. The valence-band top is the perfect cell's highest level, moved by r²SCAN's step from its k-point to the true top, and the gap of 1.8 eV is HSE06's by our DFT code.", "As the Fermi level rises through the gap, the defect's charge goes from +1 to −1. (+1/−1) lies 1.72 eV above the valence-band top and 0.12 eV below the conduction-band bottom. It takes more than one electron at once (negative U), and there the charge 0 lies 0.11 eV higher by a hydrogen-like estimate.", "Counting from the valence-band top, the study from r²SCAN+rVV10's energies, in the same gap, has (+1/−1) at 1.50 eV.", "At a charge of +1, it has 1 Zn at 2.07 Å and 2 Cd at 2.54 to 2.63 Å, where Se had 1 Zn at 2.44 Å and 3 Cd at 2.63 Å (of which 1 Cd is now 2.90 Å away). At a charge of −1, it has 1 Zn at 1.94 Å and 2 Cd at 2.32 to 2.52 Å, where Se had 1 Zn at 2.44 Å and 3 Cd at 2.63 Å (of which 1 Cd is now 2.95 Å away), and lies 1.0 Å off the site, and 2 Cd atoms have moved 0.7 Å towards the defect's site.", "The remaining notes are on the crystal's structure and ground state.", "Another structure of this formula, one built by analogy in space group I-42d, lies 5 meV per atom below the crystal."]}, "run_times": {"this_property": ["Our DFT code, r²SCAN single point, 2 runs (8 atoms): 9 s (48 k-points) and 24 s (200 k-points) on 4 vCPUs (AMD EPYC).", "Our DFT code, r²SCAN single point with band energies, 3 runs (8 atoms): from 8 s (48 k-points, bands at 5 k-points) to 26 s (48 k-points, bands at 108 k-points) on 4 vCPUs (AMD EPYC), summing to 51 s.", "Our DFT code, HSE06 single point (8 atoms, 80 k-points): 1.8 min on 16 vCPUs (AMD EPYC).", "Our DFT code, r²SCAN DFPT Γ-point phonons, permittivity and Born charges with their ground state (8 atoms, 128 k-points, 363-point k-mesh for the density and further k-points of its own for the field's response): 2.2 min on 16 vCPUs (AMD EPYC).", "pydefect, finite-size charge corrections, 13 runs: 2 to 3 s each on 4 vCPUs, summing to 32 s.", "Its runs, timed or not, include those on the perfect crystal, and the semilocal search for the defect's structures."]}}